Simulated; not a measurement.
{"material": "amorphous Zn₇₇In₂₃ oxide", "family": "amorphous oxide semiconductors", "design": {"base": "Zn", "second": "In", "second_percent": 23, "third": null, "third_percent": 0, "fourth": null, "fourth_percent": 0}, "nominal_atomic_percent": {"In": 10.87, "O": 52.72, "Zn": 36.41}, "method": "One cell of this glass, which learned potentials quenched from the melt and DFT then relaxed. One cell's values scatter about the glass's. Springs kept the hot anions from pairing. So fast a quench leaves more disorder than a real glass has, and the composition may really crystallise or unmix. VASP then calculated the cells in r²SCAN+rVV10 at one k-point, without spin. A cell counts as relaxed if no force is over 0.15 eV/Å. A learned potential proposes how the ions follow a strain or a field, and directions in which it slides are pinned. That can leave one cell's modulus a fifth too high. The moduli are Voigt's averages, an upper bound. Neighbours are counted within 1.32 times the cation's usual distance to its three nearest anions, and their means are over the cations. The mean bond length averages each kind of bond's median. The formation energy is from the elements' crystals and molecules, whose runs had their own cutoff and k-meshes, with no correction. The electrons' responses are plain r²SCAN's. ε∞ is from our DFT code, by perturbation theory on a 3×3×3 mesh, with the cells as VASP had relaxed them. The ions' part of κ is VASP's, with Born charges from a finite field at one k-point. The spectrum is VASP's, of independent electrons on a 3×3×3 mesh, with the empty bands raised by HSE06's shift. Tauc's line is fitted where α is 30,000 to 200,000 per cm, and no gap is given where it ends well below the cells' lowest transitions. The index is at 633 nm, from our DFT code's ε∞, with that spectrum's dispersion.", "check_against_measurements": {"summary": "Against measurements on dense films and bulk glasses of oxides and oxynitrides, this method's mean error, and its root-mean-square error in a change, were: density 1% low and 5% (45 cases); Young's modulus 18% low and 21% (29 cases); index 1% high and 3% (34 cases); dielectric constant κ 3% low and 37% (76 cases); Tauc gap 13% low and 23% (31 cases, and 1 with no value). Over amorphous materials of all sorts, they were 1% high and 2% for 50 bond lengths, and 1% high and 13% for 53 coordination numbers. No formation energy or thermal conductivity was compared. Those cases had ε∞ from VASP's finite field at one k-point, so the index and κ with our DFT code's ε∞ haven't been compared with measurements.", "properties": {"density": {"bar": "met", "least_change_taken_as_resolved": "12%"}, "Young's modulus": {"bar": "missed, with an error in a change of 21% (23% among films), against a bar of 11% and 64% for predicting no change", "least_change_taken_as_resolved": "26%"}, "refractive index": {"bar": "missed, with an error in a change of 4.1% among films, against a bar of 3.5% and 19% for predicting no change", "least_change_taken_as_resolved": "7%"}, "dielectric constant κ": {"bar": "missed, with an error in a change of 37% (45% among films), against a bar of 15% and 90% for predicting no change", "least_change_taken_as_resolved": "57%"}, "mean bond length": {"bar": "missed, with an error in a change of 2.7% among films, against a bar of 2% and 22% for predicting no change", "least_change_taken_as_resolved": "4%"}, "mean coordination number": {"bar": "missed, with an error in a change of 13% (15% among films), against a bar of 10% and 69% for predicting no change", "least_change_taken_as_resolved": "17%"}}}, "atoms_in_the_cell": {"In": 10, "O": 51, "Zn": 36}, "density_g_per_cm3": 5.877, "youngs_modulus_gpa": 85.684, "mean_coordination": 4.457, "mean_bond_length_angstrom": 2.036, "formation_energy_ev_per_atom": -1.562, "static_dielectric_constant": 12.733, "refractive_index": 2.215, "bulk_modulus_gpa": 95.144, "shear_modulus_gpa": 31.737, "electronic_dielectric_constant": 4.467, "hse06_gap_between_levels_at_gamma_ev": 2.083, "failures": [], "structure_from_the_learned_potential": {"cubic_cell_side_angstrom": 10.713, "positions_angstrom": {"In": [[1.415, 3.274, 2.465], [4.456, 5.161, 7.397], [4.402, 6.809, 10.147], [9.574, 3.16, 5.451], [2.285, 0.171, 8.274], [4.044, 8.521, 2.252], [4.348, 4.832, 2.53], [4.474, 10.151, 5.157], [5.331, 2.586, 5.471], [6.956, 10.485, 2.433]], "O": [[6.795, 10.442, 0.425], [1.42, 7.099, 5.946], [0.886, 9.422, 7.603], [3.295, 3.249, 1.424], [3.56, 9.716, 7.086], [6.09, 0.656, 5.638], [10.011, 9.835, 1.535], [0.331, 2.356, 4.032], [7.254, 2.618, 9.658], [10.498, 4.971, 5.144], [10.449, 2.185, 1.02], [7.134, 5.263, 7.808], [2.137, 1.087, 2.149], [8.687, 7.101, 1.805], [2.445, 4.595, 6.993], [1.956, 8.526, 2.042], [8.032, 9.513, 3.926], [0.688, 7.6, 10.175], [9.456, 0.944, 5.92], [1.375, 10.669, 10.207], [3.805, 1.026, 9.632], [7.83, 1.473, 3.16], [3.227, 6.12, 1.002], [6.273, 4.558, 1.505], [6.428, 7.022, 10.47], [5.169, 3.013, 3.438], [5.191, 5.328, 5.446], [9.277, 0.204, 9.101], [0.719, 4.911, 1.119], [4.501, 4.67, 9.605], [5.326, 6.889, 2.747], [4.914, 10.403, 2.837], [6.258, 9.904, 8.729], [3.971, 8.827, 0.099], [0.97, 10.124, 4.458], [0.074, 7.25, 3.523], [9.895, 3.254, 7.584], [5.842, 8.45, 5.82], [3.568, 8.391, 4.343], [8.775, 8.006, 9.53], [2.382, 5.019, 3.478], [8.205, 6.503, 4.825], [1.28, 1.551, 7.09], [2.025, 3.09, 9.567], [4.044, 7.183, 8.105], [9.174, 4.969, 9.928], [3.483, 1.319, 4.857], [4.984, 3.119, 7.375], [8.95, 3.999, 2.638], [7.485, 3.414, 5.186], [9.315, 8.461, 6.496]], "Zn": [[2.369, 8.07, 7.238], [7.68, 8.277, 5.466], [3.874, 2.767, 8.82], [7.146, 8.817, 10.107], [5.235, 8.772, 7.612], [1.941, 8.901, 0.082], [1.187, 3.454, 7.822], [10.252, 0.49, 0.061], [8.269, 3.779, 8.486], [10.072, 1.293, 7.757], [10.138, 6.816, 5.727], [10.472, 9.899, 5.909], [7.841, 6.338, 9.188], [7.388, 0.76, 9.331], [4.984, 10.39, 10.202], [6.921, 6.427, 1.625], [1.763, 5.222, 5.329], [9.782, 8.117, 0.509], [9.599, 1.915, 2.721], [7.111, 3.395, 3.073], [1.012, 10.276, 2.483], [3.915, 1.53, 2.889], [1.625, 8.248, 4.377], [9.514, 3.919, 0.786], [1.583, 1.218, 5.127], [7.168, 5.252, 5.845], [9.411, 8.525, 3.039], [9.378, 5.736, 3.388], [2.589, 4.503, 0.039], [1.49, 6.463, 2.215], [6.062, 3.833, 10.461], [2.356, 1.564, 0.25], [9.923, 8.973, 8.392], [0.098, 5.861, 10.179], [7.841, 0.56, 5.051], [4.999, 7.064, 4.73]]}}, "structure_relaxed_by_dft": {"cubic_cell_side_angstrom": 10.685, "positions_angstrom": {"In": [[1.393, 3.287, 2.454], [4.564, 5.148, 7.409], [4.401, 6.804, 10.135], [9.557, 3.142, 5.418], [2.275, 0.177, 8.235], [4.016, 8.489, 2.235], [4.35, 4.816, 2.557], [4.446, 10.107, 5.139], [5.294, 2.563, 5.469], [6.913, 10.458, 2.441]], "O": [[6.756, 10.451, 0.436], [1.415, 7.054, 5.979], [0.884, 9.406, 7.566], [3.288, 3.252, 1.424], [3.554, 9.687, 7.073], [6.059, 0.633, 5.602], [9.971, 9.802, 1.524], [0.325, 2.337, 4.003], [7.268, 2.633, 9.666], [10.514, 4.935, 5.147], [10.41, 2.186, 0.99], [7.033, 5.3, 7.766], [2.116, 1.089, 2.125], [8.709, 7.068, 1.798], [2.53, 4.57, 7.01], [1.934, 8.504, 1.998], [7.998, 9.476, 3.916], [0.712, 7.556, 10.076], [9.446, 0.941, 5.908], [1.352, 10.645, 10.157], [3.766, 1.052, 9.59], [7.806, 1.458, 3.161], [3.235, 6.117, 1.027], [6.269, 4.553, 1.533], [6.419, 7.034, 10.468], [5.151, 2.989, 3.437], [5.16, 5.267, 5.397], [9.238, 0.204, 9.063], [0.702, 4.916, 1.134], [4.502, 4.661, 9.607], [5.326, 6.888, 2.745], [4.871, 10.366, 2.839], [6.253, 9.906, 8.705], [3.965, 8.823, 0.084], [0.961, 10.087, 4.436], [0.09, 7.233, 3.529], [9.852, 3.269, 7.555], [5.818, 8.41, 5.806], [3.537, 8.35, 4.322], [8.752, 7.993, 9.513], [2.386, 5.007, 3.482], [8.196, 6.466, 4.78], [1.275, 1.581, 7.076], [1.978, 3.12, 9.544], [4.062, 7.157, 8.094], [9.126, 4.965, 9.879], [3.465, 1.314, 4.863], [5.044, 3.083, 7.393], [8.941, 3.974, 2.636], [7.473, 3.377, 5.192], [9.289, 8.41, 6.477]], "Zn": [[2.377, 8.028, 7.26], [7.653, 8.228, 5.45], [3.803, 2.797, 8.757], [7.142, 8.831, 10.104], [5.238, 8.756, 7.605], [1.936, 8.883, 0.045], [1.158, 3.503, 7.781], [10.206, 0.483, 0.049], [8.207, 3.796, 8.428], [10.055, 1.307, 7.751], [10.115, 6.766, 5.73], [10.433, 9.867, 5.889], [7.796, 6.34, 9.172], [7.36, 0.782, 9.293], [4.96, 10.406, 10.167], [6.933, 6.42, 1.646], [1.821, 5.198, 5.349], [9.8, 8.072, 0.495], [9.57, 1.867, 2.69], [7.095, 3.371, 3.078], [1.013, 10.241, 2.468], [3.886, 1.527, 2.875], [1.608, 8.212, 4.413], [9.441, 3.901, 0.762], [1.562, 1.218, 5.114], [7.149, 5.227, 5.779], [9.395, 8.508, 3.043], [9.397, 5.712, 3.354], [2.611, 4.512, 0.036], [1.49, 6.462, 2.211], [6.044, 3.81, 10.473], [2.311, 1.584, 0.233], [9.903, 8.939, 8.365], [0.113, 5.811, 10.136], [7.823, 0.544, 5.06], [4.962, 7.029, 4.729]]}}, "run_times": ["melt and quench on the learned potential PET-MAD-S 1.6 (97 atoms): 2,184 s on 16 vCPUs (Intel Xeon).", "r²SCAN response to a field in our DFT code, 4 runs (95 to 104 atoms): 27 to 38 s each on one H100."]}